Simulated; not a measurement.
{"formula": "PuOI", "space_group": "P4/nmm", "property": "Bader charges", "method": {"name": "r²SCAN+rVV10, with Bader's analysis of the density", "program": "our DFT code", "known_error": "In our tests on over 100 crystals, our DFT code's and VASP's mean charges of an element differed by 0.01 e in the median, and by about 0.3 e at most, in perchlorates, where our DFT code's match a calculation with all the electrons."}, "notes": ["A Bader charge is not an oxidation state: in a salt it's usually smaller, and in an alloy it also counts how the atoms share the space.", "Our own script averages the atoms' charges, and gives any maximum of the density on a bond between two like atoms of a non-metal or metalloid to those atoms.", "The values leave out spin–orbit coupling.", "The remaining notes are on the crystal's structure and ground state.", "A partly filled 5f shell has several states in r²SCAN, and a calculation can end in one that is up to 0.1 eV per atom above the lowest, with another gap and another ranking of the magnetic orders.", "r²SCAN puts the filled 5f levels of plutonium too high and the empty ones too low, so the real gap may be much wider than r²SCAN's, as it was by 1.5 to 2 eV in our tests of three dioxides.", "r²SCAN+rVV10 can choose the wrong magnetic order, or give one to a crystal that really has none."], "caution": "The crystal's structure or ground state is in some doubt; see the notes after the results.", "values": {"mean_charges_e": {"Pu": 2.0, "O": -1.33, "I": -0.67}, "mean_basin_volumes_Å3": {"Pu": 19.6, "O": 12.1, "I": 42.7}}, "structure": {"origin_choice": 2, "cell": {"a": 4.023, "c": 9.187}, "sites": [["Pu", "2c", 0.25, 0.25, 0.129], ["O", "2a", 0.75, 0.25, 0], ["I", "2c", 0.25, 0.25, 0.6699]], "relaxed_in": "r²SCAN+rVV10", "starting_structure": "a measured one from the Crystallography Open Database"}, "ground_state": {"method": "r²SCAN+rVV10", "program": "our DFT code", "energy_above_hull_meV_per_atom": 0, "magnetic_order": "antiferromagnetic"}, "notes_on_the_results": {"notes": ["The remaining notes are on the crystal's structure and ground state.", "The ground state's moments on plutonium are the spins alone, without the orbital moments that spin–orbit coupling brings. The real moments on plutonium, and their order, may be quite different, or they may vanish.", "In its magnetic order, a distortion shifts atoms by up to 0.01 Å, which is averaged out in the structure that is given.", "The ground state's band edges weren't searched for again with spin–orbit coupling, so its gap with that may be too wide."]}, "run_times": {"this_property": ["Our DFT code, r²SCAN+rVV10 single point with Bader charges (24 atoms, 64 k-points, spin-polarised): 6.7 min on 16 vCPUs (AMD EPYC)."]}}